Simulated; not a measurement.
{"material": "amorphous Al₀.₈Si₀.₂O₁.₆ on 4H-SiC", "family": "amorphous insulators on GaN and silicon carbide", "design": {"channel": "4H-SiC", "host": "Al", "guest": "Si", "share": 0.2, "nitrogen": 0}, "what": "one cell of amorphous Al₀.₈Si₀.₂O₁.₆", "formula": "Al36O72Si9", "method": "Quenched from the melt with the learned potential PET-MAD, which also gave the vibrations, and relaxed with its cell in r²SCAN (our DFT code). The gap with vibrations is from one snapshot, so its difference from the gap at rest is noisy. A gap is at Γ. It passes over one filled level for every 20 anions, and up to as many empty ones that are spread over fewer than ten atoms. Our DFT code is version 0.2.0, and VASP is version 6.6.1, in our patched build r10. PET-MAD gives forces in two ways, as the gradient of its energy and by a quicker direct prediction, which needn't agree with it. This cell was quenched with the gradient, and the glasses in the method's own check against measurements with the direct forces. The optical permittivity is from r²SCAN in VASP.", "check_against_measurements": {"summary": "Barriers for holes were compared with 18 photoemission values from three groups, mostly of simple oxides on GaN. A change of insulator within one group's values was 0.63 eV off, against 1.03 eV for predicting no change, but among the metal oxides alone it was hardly better than predicting no change. Barriers for electrons failed the same check (1.6 eV off, no better than no change), and oxynitrides, the interface's own dipole and the other properties are unchecked.", "properties": {"barrier for holes": {"bar": "missed, with an error in a change of 0.63 eV, where 0.5 was allowed and predicting no change gives 1.03", "least_change_taken_as_resolved": "0.65 eV"}}, "failed": {"barrier for electrons": "an error in a change of 1.63 eV, against a bar of 0.50 and 1.60 for predicting no change"}}, "known_limit": "Against 12 measured cases on GaN and SiC, ten of this method's conduction edges were within about 0.8 eV, as often high as low. MgO's was about 3 eV too low, and that of an oxide of Al and Ti 1.5 eV too high. So a change in the barrier for electrons between insulators was no better than predicting none.", "caveats": ["By our own rule, a cell is partly crystallised if its cations' strongest Bragg peak is over half a perfect crystal's. Glassy ones have 0.15 to 0.4 of it, and some lie between.", "The hybrid's gaps of these glasses can miss those of real films by about 2 eV either way. Silica's is 9.9 eV against a measured 8.9 (Afanas'ev and Stesmans, 2000), and MgO's barriers on GaN are 2.3 eV for holes and 0.1 for electrons, against a measured 1.2 and 2.8 (Supardan and colleagues, 2019)."], "quench_ps": 13.8, "partly_crystallised": false, "density_g_cm3": 2.569, "optical_permittivity_zz": 2.421, "gap_ev": {"r2scan": 4.646, "hse06": 5.751, "dielectric_dependent_pbe0": 8.155, "dielectric_dependent_pbe0_with_vibrations": 8.1}, "cations": {"Al": {"anions_around": 4.361, "median_bond_angstrom": 1.794}, "Si": {"anions_around": 4.0, "median_bond_angstrom": 1.619}}, "largest_force_left_ev_angstrom": 0.034, "structure_from_learned_potential": {"lattice_angstrom": [[11.599, 0.0, 0.0], [0.0, 11.599, 0.0], [0.0, 0.0, 11.599]], "sites_fractional": [["O", 0.3562, 0.5251, 0.0428], ["O", 0.1577, 0.3321, 0.3305], ["O", 0.7927, 0.7413, 0.9407], ["O", 0.108, 0.2996, 0.0188], ["Al", 0.4459, 0.6927, 0.5055], ["O", 0.2943, 0.5391, 0.287], ["O", 0.0205, 0.0997, 0.9358], ["Al", 0.8312, 0.5802, 0.1967], ["Al", 0.8025, 0.9788, 0.6388], ["Al", 0.4116, 0.3628, 0.0537], ["O", 0.6164, 0.077, 0.1306], ["Al", 0.5785, 0.0136, 0.8143], ["Al", 0.0045, 0.619, 0.417], ["O", 0.274, 0.8945, 0.7829], ["Al", 0.8988, 0.486, 0.5846], ["O", 0.2852, 0.4751, 0.7599], ["Al", 0.6979, 0.7773, 0.2944], ["Al", 0.432, 0.6397, 0.9743], ["Al", 0.9386, 0.3148, 0.7709], ["Al", 0.121, 0.3242, 0.1746], ["O", 0.7649, 0.5484, 0.5586], ["O", 0.8567, 0.0735, 0.534], ["O", 0.7572, 0.2584, 0.2513], ["O", 0.7206, 0.6858, 0.4098], ["Al", 0.3875, 0.8447, 0.8682], ["Al", 0.2386, 0.5277, 0.1414], ["O", 0.8241, 0.9728, 0.08], ["O", 0.0231, 0.8724, 0.2323], ["O", 0.796, 0.8747, 0.5266], ["O", 0.4257, 0.204, 0.0573], ["O", 0.0922, 0.2655, 0.7934], ["Al", 0.7918, 0.7176, 0.5451], ["O", 0.4822, 0.3967, 0.6674], ["Si", 0.2076, 0.9592, 0.6817], ["Si", 0.4404, 0.8784, 0.3256], ["O", 0.498, 0.1631, 0.54], ["Al", 0.3008, 0.6164, 0.7317], ["Al", 0.9158, 0.2054, 0.5718], ["O", 0.8853, 0.5372, 0.0615], ["O", 0.5568, 0.8143, 0.291], ["O", 0.3923, 0.7816, 0.0151], ["O", 0.3652, 0.7634, 0.3823], ["O", 0.6824, 0.038, 0.916], ["O", 0.5334, 0.7935, 0.5594], ["O", 0.4702, 0.1189, 0.7899], ["Al", 0.5277, 0.1899, 0.1693], ["Si", 0.6924, 0.9977, 0.0476], ["O", 0.9494, 0.6963, 0.8112], ["O", 0.279, 0.0696, 0.6274], ["O", 0.0573, 0.5547, 0.9158], ["O", 0.4435, 0.9787, 0.42], ["O", 0.6145, 0.8717, 0.0586], ["Si", 0.526, 0.0959, 0.4208], ["Al", 0.1752, 0.7264, 0.5747], ["Si", 0.0447, 0.7452, 0.1851], ["O", 0.9899, 0.4932, 0.7074], ["Si", 0.884, 0.2167, 0.2852], ["O", 0.1489, 0.6575, 0.7149], ["O", 0.2891, 0.3589, 0.1656], ["O", 0.8742, 0.3415, 0.6281], ["O", 0.6169, 0.3889, 0.4221], ["Al", 0.6053, 0.8373, 0.6754], ["Al", 0.6732, 0.7291, 0.0339], ["O", 0.7958, 0.8877, 0.3015], ["Al", 0.7911, 0.9934, 0.4143], ["O", 0.6568, 0.0553, 0.4129], ["O", 0.9413, 0.6755, 0.54], ["O", 0.4238, 0.9861, 0.9584], ["O", 0.1455, 0.6748, 0.4334], ["O", 0.0996, 0.044, 0.7205], ["O", 0.8825, 0.9302, 0.7652], ["O", 0.9113, 0.3654, 0.9052], ["O", 0.9011, 0.1635, 0.7294], ["O", 0.3107, 0.2629, 0.6981], ["Al", 0.0011, 0.4332, 0.0039], ["Al", 0.8967, 0.9522, 0.2081], ["Al", 0.4588, 0.9012, 0.0802], ["Al", 0.6567, 0.3663, 0.2745], ["O", 0.8876, 0.0755, 0.2993], ["O", 0.5253, 0.8673, 0.8017], ["Al", 0.9254, 0.6553, 0.9687], ["Al", 0.9699, 0.0518, 0.8047], ["O", 0.3675, 0.3696, 0.4482], ["Al", 0.0565, 0.3304, 0.4407], ["O", 0.9838, 0.2632, 0.2016], ["Al", 0.6733, 0.5382, 0.4347], ["O", 0.5763, 0.6274, 0.9948], ["O", 0.7419, 0.4966, 0.2858], ["O", 0.9619, 0.6484, 0.2696], ["Al", 0.4923, 0.4105, 0.5144], ["Si", 0.1162, 0.1996, 0.9211], ["O", 0.6591, 0.9842, 0.6853], ["Al", 0.4074, 0.1501, 0.6534], ["O", 0.3201, 0.6686, 0.5897], ["O", 0.1784, 0.6957, 0.1952], ["Si", 0.3794, 0.3744, 0.7599], ["O", 0.7337, 0.7516, 0.6947], ["O", 0.3859, 0.9247, 0.2076], ["O", 0.0052, 0.7423, 0.0555], ["O", 0.0787, 0.2389, 0.5631], ["Al", 0.8313, 0.7902, 0.8026], ["O", 0.5208, 0.565, 0.4814], ["O", 0.2429, 0.1479, 0.906], ["O", 0.0967, 0.4734, 0.1315], ["Al", 0.2532, 0.6776, 0.3266], ["O", 0.922, 0.2598, 0.4166], ["Al", 0.1703, 0.191, 0.678], ["Al", 0.389, 0.1339, 0.9277], ["O", 0.3829, 0.6836, 0.8332], ["O", 0.4906, 0.1759, 0.3121], ["O", 0.7411, 0.7001, 0.1684], ["Si", 0.0421, 0.5943, 0.7825], ["O", 0.4139, 0.3441, 0.8937], ["O", 0.5458, 0.3486, 0.1636], ["O", 0.1625, 0.8711, 0.586], ["O", 0.0009, 0.4727, 0.4621], ["Al", 0.3013, 0.3874, 0.3219]]}, "structure_after_r2scan": {"lattice_angstrom": [[11.249, 0.093, 0.04], [0.093, 11.745, 0.119], [0.04, 0.119, 11.629]], "sites_fractional": [["O", 0.3544, 0.5239, 0.0389], ["O", 0.1596, 0.3311, 0.3316], ["O", 0.7888, 0.7437, 0.9445], ["O", 0.1058, 0.2962, 0.0197], ["Al", 0.44, 0.7022, 0.5066], ["O", 0.3026, 0.5336, 0.2828], ["O", 0.0194, 0.0959, 0.9414], ["Al", 0.8329, 0.5822, 0.1968], ["Al", 0.8027, 0.9848, 0.6457], ["Al", 0.4143, 0.3662, 0.0562], ["O", 0.638, 0.0879, 0.1282], ["Al", 0.5697, 0.0095, 0.8289], ["Al", 0.0045, 0.6158, 0.4156], ["O", 0.2661, 0.8882, 0.777], ["Al", 0.8972, 0.4701, 0.5917], ["O", 0.2748, 0.4723, 0.7545], ["Al", 0.7076, 0.7829, 0.2991], ["Al", 0.4276, 0.6416, 0.9736], ["Al", 0.9238, 0.2976, 0.7816], ["Al", 0.1232, 0.3229, 0.1751], ["O", 0.777, 0.5565, 0.5622], ["O", 0.8558, 0.0748, 0.535], ["O", 0.7503, 0.2606, 0.2588], ["O", 0.7325, 0.6916, 0.4156], ["Al", 0.3817, 0.8243, 0.8472], ["Al", 0.2356, 0.5276, 0.1413], ["O", 0.8343, 0.9628, 0.0838], ["O", 0.0371, 0.8669, 0.2269], ["O", 0.7977, 0.8793, 0.5351], ["O", 0.4413, 0.2138, 0.0572], ["O", 0.085, 0.2575, 0.7962], ["Al", 0.8038, 0.7244, 0.5507], ["O", 0.4818, 0.4008, 0.6687], ["Si", 0.2023, 0.9564, 0.6742], ["Si", 0.4375, 0.8804, 0.3166], ["O", 0.4953, 0.157, 0.5319], ["Al", 0.2944, 0.612, 0.7221], ["Al", 0.9122, 0.203, 0.5743], ["O", 0.878, 0.5349, 0.0613], ["O", 0.5639, 0.8231, 0.2949], ["O", 0.3854, 0.7895, 0.9974], ["O", 0.3661, 0.7644, 0.3748], ["O", 0.6955, 0.0269, 0.9129], ["O", 0.5217, 0.8053, 0.5612], ["O", 0.4785, 0.1292, 0.7845], ["Al", 0.5464, 0.1988, 0.1684], ["Si", 0.7009, 0.9969, 0.0478], ["O", 0.9388, 0.6855, 0.8108], ["O", 0.2792, 0.0674, 0.6282], ["O", 0.0541, 0.5465, 0.9155], ["O", 0.4312, 0.9838, 0.4043], ["O", 0.6134, 0.8774, 0.0631], ["Si", 0.5213, 0.094, 0.4124], ["Al", 0.1427, 0.7268, 0.5684], ["Si", 0.0493, 0.7408, 0.1801], ["O", 0.9913, 0.4886, 0.7059], ["Si", 0.8821, 0.2163, 0.2888], ["O", 0.141, 0.6591, 0.7158], ["O", 0.291, 0.3569, 0.1655], ["O", 0.8643, 0.3325, 0.638], ["O", 0.6229, 0.3987, 0.432], ["Al", 0.6044, 0.845, 0.671], ["Al", 0.671, 0.736, 0.0426], ["O", 0.812, 0.8862, 0.3108], ["Al", 0.7953, 0.9922, 0.4185], ["O", 0.6549, 0.0481, 0.4059], ["O", 0.9656, 0.6948, 0.5391], ["O", 0.4494, 0.0086, 0.9535], ["O", 0.1485, 0.6687, 0.4245], ["O", 0.095, 0.0421, 0.7213], ["O", 0.8852, 0.924, 0.7683], ["O", 0.901, 0.3597, 0.9097], ["O", 0.8895, 0.152, 0.7353], ["O", 0.308, 0.2617, 0.6937], ["Al", 0.9946, 0.4279, 0.0043], ["Al", 0.9081, 0.9527, 0.2123], ["Al", 0.4523, 0.9067, 0.0644], ["Al", 0.6561, 0.3759, 0.2831], ["O", 0.8925, 0.0766, 0.3005], ["O", 0.5229, 0.8635, 0.8007], ["Al", 0.9221, 0.651, 0.9683], ["Al", 0.9665, 0.0441, 0.8141], ["O", 0.3695, 0.3749, 0.4511], ["Al", 0.0565, 0.3294, 0.4419], ["O", 0.982, 0.2649, 0.2036], ["Al", 0.6792, 0.5474, 0.4398], ["O", 0.5727, 0.6351, 0.0083], ["O", 0.7453, 0.5023, 0.2919], ["O", 0.9648, 0.6464, 0.2675], ["Al", 0.4922, 0.4227, 0.518], ["Si", 0.1159, 0.1958, 0.9255], ["O", 0.6552, 0.9866, 0.6914], ["Al", 0.4101, 0.1491, 0.6506], ["O", 0.3089, 0.6716, 0.5841], ["O", 0.1861, 0.6856, 0.1868], ["Si", 0.3729, 0.372, 0.7562], ["O", 0.7313, 0.7512, 0.6945], ["O", 0.3811, 0.9169, 0.1951], ["O", 0.0062, 0.7351, 0.0523], ["O", 0.0759, 0.2375, 0.5656], ["Al", 0.8256, 0.7891, 0.8054], ["O", 0.5225, 0.5757, 0.4858], ["O", 0.2476, 0.1471, 0.9101], ["O", 0.0928, 0.4692, 0.1311], ["Al", 0.2607, 0.6709, 0.3217], ["O", 0.9184, 0.2609, 0.4192], ["Al", 0.1678, 0.1861, 0.6813], ["Al", 0.4009, 0.1561, 0.9238], ["O", 0.3815, 0.671, 0.8266], ["O", 0.4911, 0.1809, 0.3064], ["O", 0.7446, 0.7054, 0.1739], ["Si", 0.0378, 0.5871, 0.7823], ["O", 0.4058, 0.3358, 0.8904], ["O", 0.5487, 0.3594, 0.1686], ["O", 0.1544, 0.8723, 0.5796], ["O", 0.9968, 0.4711, 0.4657], ["Al", 0.3079, 0.3839, 0.3208]]}, "run_times": ["r²SCAN and HSE06 on the channel's crystal in our DFT code (8 atoms): 8 s on 16 vCPUs (Intel Xeon).", "melt and quench of the insulator on the channel with PET-MAD, 10 runs (297 atoms): 975 to 6,351 s each on 16 vCPUs (AMD EPYC, Intel Xeon).", "r²SCAN relaxation of the stack in our DFT code, 10 runs (393 atoms): 176 to 672 s each on 16 vCPUs (AMD EPYC, Intel Xeon).", "melt, quench and vibrations of the glass with PET-MAD, on its energy's gradient, 6 runs (117 atoms): 5,749 to 5,872 s each on 4 vCPUs (AMD EPYC).", "r²SCAN relaxation of the glass in our DFT code, 6 runs (117 atoms): 71 to 146 s each on 16 vCPUs (AMD EPYC).", "levels of the glass in our DFT code, once with HSE06 and twice with dielectric-dependent PBE0, 6 runs (117 atoms): 137 to 496 s each on 16 vCPUs (AMD EPYC, Intel Xeon)."]}